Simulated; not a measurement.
{"material": "amorphous Zr₀.₆Lu₀.₄O₁.₅₄N₀.₁₇ on 4H-SiC", "family": "amorphous insulators on GaN and silicon carbide", "design": {"channel": "4H-SiC", "host": "Zr", "guest": "Lu", "share": 0.4, "nitrogen": 0.1}, "what": "one cell of amorphous Zr₀.₆Lu₀.₄O₁.₅₄N₀.₁₇", "formula": "Lu14Zr21N6O54", "method": "Quenched from the melt with the learned potential PET-MAD, which also gave the vibrations, and relaxed with its cell in r²SCAN (our DFT code). The gap with vibrations is from one snapshot, so its difference from the gap at rest is noisy. A gap is at Γ. It passes over one filled level for every 20 anions, and up to as many empty ones that are spread over fewer than ten atoms. The optical permittivity is from r²SCAN in VASP.", "check_against_measurements": {"summary": "Barriers for holes were compared with 18 photoemission values from three groups, mostly of simple oxides on GaN. A change of insulator within one group's values was 0.63 eV off, against 1.03 eV for predicting no change, but among the metal oxides alone it was hardly better than predicting no change. Barriers for electrons failed the same check (1.6 eV off, no better than no change), and oxynitrides, the interface's own dipole and the other properties are unchecked.", "properties": {"barrier for holes": {"bar": "missed, with an error in a change of 0.63 eV, where 0.5 was allowed and predicting no change gives 1.03", "least_change_taken_as_resolved": "0.65 eV"}}, "failed": {"barrier for electrons": "an error in a change of 1.63 eV, against a bar of 0.50 and 1.60 for predicting no change"}}, "known_limit": "Against 12 measured cases on GaN and SiC, ten of this method's conduction edges were within about 0.8 eV, as often high as low. MgO's was about 3 eV too low, and that of an oxide of Al and Ti 1.5 eV too high. So a change in the barrier for electrons between insulators was no better than predicting none.", "caveats": ["By our own rule, a cell is partly crystallised if its cations' strongest Bragg peak is over half a perfect crystal's. Glassy ones have 0.15 to 0.4 of it, and some lie between.", "The hybrid's gaps of these glasses can miss those of real films by about 2 eV either way. Silica's is 9.9 eV against a measured 8.9 (Afanas'ev and Stesmans, 2000), and MgO's barriers on GaN are 2.3 eV for holes and 0.1 for electrons, against a measured 1.2 and 2.8 (Supardan and colleagues, 2019)."], "quench_ps": 14.4, "partly_crystallised": false, "density_g_cm3": 6.743, "optical_permittivity_zz": 4.338, "gap_ev": {"r2scan": 3.792, "hse06": 4.711, "dielectric_dependent_pbe0": 5.293, "dielectric_dependent_pbe0_with_vibrations": 5.044}, "cations": {"Lu": {"anions_around": 6.214, "median_bond_angstrom": 2.247}, "Zr": {"anions_around": 6.048, "median_bond_angstrom": 2.113}}, "largest_force_left_ev_angstrom": 0.048, "structure_from_learned_potential": {"lattice_angstrom": [[10.902, 0.0, 0.0], [0.0, 10.902, 0.0], [0.0, 0.0, 10.902]], "sites_fractional": [["O", 0.6756, 0.4422, 0.4553], ["O", 0.8931, 0.5474, 0.4884], ["O", 0.7666, 0.9263, 0.4399], ["Lu", 0.5698, 0.3433, 0.6165], ["Lu", 0.1749, 0.7346, 0.7489], ["O", 0.7854, 0.1335, 0.9918], ["Zr", 0.7298, 0.7382, 0.8134], ["O", 0.1752, 0.394, 0.6873], ["Lu", 0.9043, 0.967, 0.0189], ["Zr", 0.6586, 0.0519, 0.5294], ["Zr", 0.244, 0.2289, 0.6331], ["Lu", 0.8485, 0.3692, 0.3819], ["O", 0.1794, 0.6288, 0.5736], ["O", 0.0038, 0.9326, 0.4308], ["Lu", 0.3784, 0.7834, 0.3265], ["Zr", 0.695, 0.0614, 0.8322], ["Zr", 0.9183, 0.8889, 0.589], ["O", 0.5154, 0.2783, 0.9964], ["O", 0.2138, 0.7102, 0.2411], ["O", 0.8271, 0.0318, 0.6608], ["N", 0.0129, 0.6624, 0.0944], ["Zr", 0.1664, 0.2846, 0.3525], ["Zr", 0.7229, 0.6086, 0.5469], ["O", 0.908, 0.398, 0.7004], ["O", 0.7567, 0.3874, 0.0324], ["Lu", 0.3835, 0.3612, 0.1114], ["O", 0.9243, 0.4571, 0.217], ["O", 0.97, 0.4059, 0.9361], ["O", 0.2706, 0.8686, 0.4675], ["O", 0.0351, 0.1256, 0.9858], ["N", 0.3072, 0.219, 0.2371], ["Lu", 0.5835, 0.5282, 0.2892], ["Zr", 0.8968, 0.2199, 0.639], ["Zr", 0.1148, 0.5379, 0.1951], ["Zr", 0.1321, 0.0304, 0.8261], ["O", 0.0114, 0.3169, 0.4963], ["Zr", 0.8469, 0.5698, 0.0849], ["O", 0.0591, 0.1415, 0.2866], ["O", 0.2521, 0.5233, 0.0655], ["Zr", 0.0348, 0.5039, 0.609], ["Zr", 0.4129, 0.6446, 0.0153], ["Lu", 0.3936, 0.9437, 0.6086], ["Zr", 0.7869, 0.4102, 0.8417], ["O", 0.8044, 0.5984, 0.9036], ["O", 0.8069, 0.1825, 0.4757], ["O", 0.2235, 0.1226, 0.4694], ["O", 0.6146, 0.7364, 0.6604], ["O", 0.0604, 0.1633, 0.712], ["O", 0.0789, 0.8716, 0.9212], ["N", 0.7266, 0.2453, 0.7443], ["O", 0.3275, 0.586, 0.8489], ["O", 0.636, 0.688, 0.4093], ["O", 0.5546, 0.6881, 0.8971], ["Zr", 0.4728, 0.6372, 0.7319], ["Lu", 0.6778, 0.8297, 0.2706], ["O", 0.153, 0.4773, 0.3704], ["O", 0.2579, 0.2797, 0.9657], ["Zr", 0.6471, 0.2143, 0.1133], ["O", 0.5435, 0.3131, 0.2447], ["N", 0.2867, 0.0648, 0.7314], ["O", 0.5041, 0.7843, 0.171], ["O", 0.28, 0.0417, 0.985], ["O", 0.8478, 0.7301, 0.6497], ["O", 0.5418, 0.0393, 0.9307], ["O", 0.3083, 0.3341, 0.4787], ["O", 0.8231, 0.9289, 0.1867], ["O", 0.3135, 0.799, 0.0111], ["O", 0.725, 0.6465, 0.1907], ["O", 0.362, 0.7763, 0.6959], ["O", 0.3257, 0.9707, 0.2451], ["O", 0.8092, 0.228, 0.2323], ["O", 0.4949, 0.5225, 0.1165], ["O", 0.4097, 0.2788, 0.7104], ["O", 0.4066, 0.5882, 0.3586], ["Lu", 0.4439, 0.9501, 0.078], ["Zr", 0.1435, 0.8012, 0.0883], ["O", 0.4524, 0.5115, 0.6], ["O", 0.5089, 0.9635, 0.4391], ["N", 0.5732, 0.0618, 0.1993], ["Lu", 0.8786, 0.0569, 0.321], ["O", 0.5509, 0.197, 0.4821], ["Zr", 0.3032, 0.5186, 0.4882], ["Lu", 0.4028, 0.1704, 0.8732], ["Zr", 0.4594, 0.1364, 0.3237], ["Lu", 0.1595, 0.4465, 0.8855], ["N", 0.7815, 0.8981, 0.8778], ["O", 0.0915, 0.9555, 0.1689], ["O", 0.0732, 0.8967, 0.6867], ["O", 0.6676, 0.5055, 0.7149], ["Lu", 0.931, 0.2848, 0.0814], ["O", 0.1136, 0.335, 0.163], ["O", 0.5721, 0.0133, 0.6852], ["Zr", 0.17, 0.98, 0.3631], ["Zr", 0.1846, 0.1411, 0.1068], ["O", 0.0587, 0.5867, 0.7756]]}, "structure_after_r2scan": {"lattice_angstrom": [[10.884, -0.249, -0.09], [-0.249, 10.991, -0.171], [-0.09, -0.171, 10.947]], "sites_fractional": [["O", 0.6761, 0.4392, 0.4533], ["O", 0.9004, 0.5423, 0.4986], ["O", 0.7586, 0.9307, 0.4333], ["Lu", 0.5717, 0.3449, 0.6174], ["Lu", 0.1704, 0.7386, 0.7645], ["O", 0.7847, 0.1295, 0.9956], ["Zr", 0.7309, 0.7313, 0.8161], ["O", 0.1746, 0.3849, 0.6963], ["Lu", 0.9016, 0.9665, 0.0196], ["Zr", 0.6505, 0.0482, 0.526], ["Zr", 0.2437, 0.2295, 0.6321], ["Lu", 0.8499, 0.3701, 0.3833], ["O", 0.1964, 0.6193, 0.5859], ["O", 0.9972, 0.9436, 0.4346], ["Lu", 0.3804, 0.7953, 0.3276], ["Zr", 0.6925, 0.0588, 0.8305], ["Zr", 0.9136, 0.8927, 0.5899], ["O", 0.5175, 0.2798, 0.9986], ["O", 0.2181, 0.7121, 0.2342], ["O", 0.8188, 0.0309, 0.6582], ["N", 0.0167, 0.6559, 0.0919], ["Zr", 0.1678, 0.2873, 0.3501], ["Zr", 0.7287, 0.6038, 0.5513], ["O", 0.9164, 0.3897, 0.7012], ["O", 0.7611, 0.3842, 0.0312], ["Lu", 0.3852, 0.3629, 0.108], ["O", 0.9285, 0.4599, 0.2212], ["O", 0.9736, 0.4056, 0.939], ["O", 0.2582, 0.8676, 0.4612], ["O", 0.0345, 0.1227, 0.984], ["N", 0.3075, 0.2263, 0.2352], ["Lu", 0.5855, 0.5282, 0.2923], ["Zr", 0.8946, 0.2165, 0.6377], ["Zr", 0.1183, 0.5379, 0.1936], ["Zr", 0.1258, 0.0303, 0.8218], ["O", 0.0159, 0.3155, 0.4926], ["Zr", 0.8469, 0.5627, 0.0883], ["O", 0.0614, 0.137, 0.2858], ["O", 0.2555, 0.5194, 0.0674], ["Zr", 0.0442, 0.4961, 0.6105], ["Zr", 0.4138, 0.649, 0.0215], ["Lu", 0.3794, 0.9509, 0.6059], ["Zr", 0.7953, 0.4095, 0.8387], ["O", 0.8039, 0.5972, 0.9099], ["O", 0.802, 0.1829, 0.4743], ["O", 0.2325, 0.1221, 0.4653], ["O", 0.615, 0.7242, 0.6655], ["O", 0.0545, 0.1543, 0.7056], ["O", 0.0801, 0.8676, 0.9179], ["N", 0.7261, 0.2409, 0.7458], ["O", 0.3198, 0.5921, 0.8523], ["O", 0.6567, 0.6853, 0.4113], ["O", 0.5514, 0.6878, 0.8974], ["Zr", 0.457, 0.6511, 0.7336], ["Lu", 0.6829, 0.8198, 0.2685], ["O", 0.1618, 0.4799, 0.3663], ["O", 0.259, 0.2799, 0.9625], ["Zr", 0.6466, 0.2198, 0.1164], ["O", 0.5481, 0.3217, 0.2446], ["N", 0.2795, 0.0689, 0.7309], ["O", 0.5024, 0.7901, 0.1676], ["O", 0.2808, 0.0437, 0.9865], ["O", 0.8475, 0.7343, 0.6504], ["O", 0.5377, 0.04, 0.9259], ["O", 0.3072, 0.3403, 0.482], ["O", 0.8192, 0.93, 0.1848], ["O", 0.311, 0.7978, 0.0055], ["O", 0.7265, 0.6424, 0.1901], ["O", 0.3563, 0.792, 0.7031], ["O", 0.3214, 0.9769, 0.2426], ["O", 0.8135, 0.2299, 0.2319], ["O", 0.495, 0.529, 0.1187], ["O", 0.4126, 0.2776, 0.7097], ["O", 0.4165, 0.6036, 0.3634], ["Lu", 0.4415, 0.9538, 0.0735], ["Zr", 0.1421, 0.7994, 0.0847], ["O", 0.4579, 0.5148, 0.6064], ["O", 0.4986, 0.9559, 0.4346], ["N", 0.5662, 0.0717, 0.1988], ["Lu", 0.8741, 0.0616, 0.3227], ["O", 0.5459, 0.1922, 0.4841], ["Zr", 0.3125, 0.5237, 0.4856], ["Lu", 0.4025, 0.1723, 0.8724], ["Zr", 0.453, 0.1381, 0.3221], ["Lu", 0.1626, 0.4451, 0.8869], ["N", 0.7806, 0.8986, 0.8723], ["O", 0.0865, 0.9509, 0.1655], ["O", 0.0705, 0.8925, 0.6864], ["O", 0.688, 0.4978, 0.7103], ["Lu", 0.9314, 0.2807, 0.0764], ["O", 0.1119, 0.3309, 0.1651], ["O", 0.5658, 0.0089, 0.6801], ["Zr", 0.1629, 0.9788, 0.36], ["Zr", 0.1835, 0.137, 0.1079], ["O", 0.0588, 0.5831, 0.7761]]}, "run_times": ["r²SCAN and HSE06 on the channel's crystal in our DFT code (8 atoms): 8 s on 16 vCPUs (Intel Xeon).", "melt, quench and vibrations of the glass with PET-MAD, 6 runs (95 atoms): 1,114 to 2,303 s each on 4 vCPUs (AMD EPYC, Intel Xeon).", "r²SCAN relaxation of the glass in our DFT code, 6 runs (95 atoms): 210 to 683 s each on 16 vCPUs (Intel Xeon).", "levels of the glass in our DFT code, once with HSE06 and twice with dielectric-dependent PBE0, 6 runs (95 atoms): 514 to 1,696 s each on 16 vCPUs (Intel Xeon).", "melt and quench of the insulator on the channel with PET-MAD, 10 runs (274 atoms): 1,261 to 1,899 s each on 16 vCPUs (AMD EPYC).", "r²SCAN relaxation of the stack in our DFT code, 10 runs (370 atoms): 257 to 651 s each on 16 vCPUs (Intel Xeon)."]}